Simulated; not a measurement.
{"formula": "KBr", "space_group": "Fm-3m", "property": "the elastic constants, and the bulk, shear and Young's moduli", "method": {"name": "small strains, starting from the crystal as relaxed in AM05", "program": "VASP 6.6.1", "run_in": "AM05", "as_run": ["VASP strained the relaxed crystal, in AM05."], "in_general": "The cell is strained slightly along each independent direction, its atoms are relaxed, and the elastic constants are read from the stresses, in the ground state's own method and magnetic order. The moduli are Hill's means for a dense polycrystal at 0 K. They say how a perfect crystal gives at first, and nothing of when it yields or breaks. Our DFT code, VASP or ABINIT gives the forces and stresses, and our own scripts fit the constants to them. Outside our DFT code they also relax the atoms, and they correct VASP's stress for its cutoff."}, "notes": ["VASP strained the relaxed crystal, in AM05."], "values": {"bulk_modulus_in_GPa": 13, "shear_modulus_in_GPa": 7, "Young's_modulus_in_GPa": 19}, "structure": {"cell": {"a": 6.666}, "sites": [["K", "4a", 0, 0, 0], ["Br", "4b", 0.5, 0.5, 0.5]], "relaxed_in": "AM05", "starting_structure": "a measured one from the Crystallography Open Database"}, "notes_on_the_results": {"notes": ["Elastic constants in GPa (atoms relaxed under strains of about 1%): C₁₁ = 28.8, C₁₂ = 4.8, C₄₄ = 5.3.", "A polycrystal, by Hill's mean: bulk modulus 12.8 GPa, shear modulus 7.4 GPa, Young's modulus 18.6 GPa, Poisson's ratio 0.26."]}, "run_times": {"this_calculation": ["The learned potential PET-OMat, finite-difference Hessian to precondition DFT's relaxation, 2 runs (2 atoms): 1 s each on 4 vCPUs (AMD EPYC).", "VASP, AM05 relaxation in a fixed cell for the elastic constants, 2 runs (2 atoms, 6×6×6 k-mesh, 1 step): 11 to 12 s each on 16 vCPUs (Intel Xeon).", "Together these used 6.3 vCPU-minutes."]}}